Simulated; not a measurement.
{"material": "amorphous Sc₀.₆Zr₀.₄O₁.₇ on SiGe", "family": "amorphous insulators on silicon, germanium and other cubic channels", "design": {"channel": "SiGe", "host": "Sc", "guest": "Zr", "share": 0.4, "nitrogen": 0}, "what": "one periodic stack of amorphous Sc₀.₆Zr₀.₄O₁.₇ and SiGe(001), with two interfaces", "formula": "Sc26Zr17Ge44O89Si44", "method": "A stack is periodic, with two abrupt interfaces on SiGe(001), and has no native oxide, interlayer, hydrogen or fixed charge. The insulator has just enough extra anions to take the electrons of the faces' cut bonds. The channel is an unstrained, ordered cell of eight atoms, and not a random alloy. The insulator was melted and quenched between the faces by the learned potential PET-MAD, with every mass set to 25 u, under restraints that keep the channel whole, its back bonds free of anions, the anions apart and the film unpolarised. Then r²SCAN relaxed it for up to about eight steps at one k-point, with the channel's inner planes held, and lined up the two sides by the potentials at their atoms. The insulator's edges are medians over 6 cells of the glass alone, which PET-MAD quenched and r²SCAN relaxed. They are from PBE0 with 1/ε∞ of exact exchange, in one snapshot of PET-MAD's zero-point and 300 K vibrations. The channel's edges are HSE06's at r²SCAN's lattice, with the valence edge raised as spin–orbit coupling raises r²SCAN's. The code is our DFT code, but for the channel's lattice and spin–orbit shift and the glass's ε∞, which are VASP's.", "check_against_measurements": {"summary": "This method failed its check, against internal photoemission from one group on 12 channels and photoemission from seven groups on silicon. Between channels, a change in the insulator's conduction edge over the channel's valence edge was 0.68 eV off (root mean square), where 0.5 was allowed and predicting no change gives 0.70. A change of insulator was 0.69 eV off for electrons, against 0.64, and 0.87 for holes, against 0.92. Without silica, both were about twice as far off as predicting no change. Against internal photoemission, the conduction edges of insulators other than silica lay 0.5 eV too low on silicon, on average, and 0.5 eV too high on germanium. Barriers for holes were 0.7 eV too high on average, and Al₂O₃'s and HfO₂'s on silicon 0.9 to 2.3 eV too high. Nine of the alloy channels weren't compared, SiGe among them. The channel's gap, which the barrier for electrons subtracts, is unchecked, as are the density, the permittivity and the bonds.", "properties": {}}, "caveats": ["The potential feels no long-range field, and it sets where the ions near the interface end up, and so the interface's dipole. Melting eight pairs again in r²SCAN moved their mean barriers by up to 0.7 eV, and the standard errors leave that out.", "A stack has a gap if r²SCAN gives it over 0.3 eV at its one k-point. The others are averaged in, and the mean is unsound if they are the majority.", "By our own rule, a cell is partly crystallised if its cations' strongest Bragg peak is over half a perfect crystal's. Glassy ones have 0.15 to 0.4 of it, and some lie between.", "The hybrid's gaps of these glasses can miss those of real films by about 2 eV either way. Silica's is 9.9 eV against a measured 8.9 (Afanas'ev and Stesmans, 2000)."], "this_stack": {"electron_barrier_ev": 1.675, "hole_barrier_ev": 3.08, "r2scan_gap_at_one_k_point_ev": 1.08}, "mean_of_all_stacks": {"electron_barrier_ev": 1.908, "hole_barrier_ev": 2.847, "percent_with_a_gap": 100.0}, "partly_crystallised": false, "strongest_bragg_peak_of_the_cations": 0.227, "mean_atom_of_the_channel_faces": {"bonds_to_insulator_anions": 2.125, "bonds_to_insulator_cations": 0.0, "bonds_along_the_face": 0.0, "share_with_under_four_bonds": 0.0}, "largest_force_left_ev_angstrom": 0.195, "quench_ps": 14.4, "structure_from_learned_potential": {"lattice_angstrom": [[11.106, 0.0, 0.0], [0.0, 11.106, 0.0], [0.0, 0.0, 29.917]], "sites_fractional": [["Si", 0.9887, 0.9862, 0.4706], ["Ge", 0.2812, 0.2804, 0.4588], ["Si", 0.0271, 0.5216, 0.4649], ["Ge", 0.2417, 0.7273, 0.4661], ["Si", 0.5251, 0.0318, 0.4696], ["Ge", 0.747, 0.2325, 0.4735], ["Si", 0.4827, 0.4864, 0.4625], ["Ge", 0.7799, 0.7696, 0.4643], ["Si", 0.1257, 0.3826, 0.4171], ["Ge", 0.3951, 0.1309, 0.4174], ["Si", 0.1303, 0.8827, 0.4233], ["Ge", 0.3814, 0.6241, 0.4155], ["Si", 0.6299, 0.3759, 0.4227], ["Ge", 0.8839, 0.1234, 0.4217], ["Si", 0.6229, 0.8829, 0.4229], ["Ge", 0.89, 0.6259, 0.4172], ["Si", 0.005, 0.2505, 0.3733], ["Ge", 0.2532, 0.0058, 0.3742], ["Si", 0.0105, 0.7578, 0.3726], ["Ge", 0.2482, 0.5035, 0.3697], ["Si", 0.5129, 0.2561, 0.3713], ["Ge", 0.7485, 0.0026, 0.3735], ["Si", 0.5081, 0.7547, 0.3732], ["Ge", 0.7502, 0.5027, 0.3738], ["Si", 0.1223, 0.125, 0.3248], ["Ge", 0.3778, 0.375, 0.3248], ["Si", 0.1223, 0.625, 0.3248], ["Ge", 0.3778, 0.875, 0.3248], ["Si", 0.6223, 0.125, 0.3248], ["Ge", 0.8778, 0.375, 0.3248], ["Si", 0.6223, 0.625, 0.3248], ["Ge", 0.8778, 0.875, 0.3248], ["Si", 0.0027, 0.0, 0.2784], ["Ge", 0.2472, 0.25, 0.2784], ["Si", 0.0027, 0.5, 0.2784], ["Ge", 0.2472, 0.75, 0.2784], ["Si", 0.5027, 0.0, 0.2784], ["Ge", 0.7472, 0.25, 0.2784], ["Si", 0.5027, 0.5, 0.2784], ["Ge", 0.7472, 0.75, 0.2784], ["Si", 0.1223, 0.375, 0.232], ["Ge", 0.3778, 0.125, 0.232], ["Si", 0.1223, 0.875, 0.232], ["Ge", 0.3778, 0.625, 0.232], ["Si", 0.6223, 0.375, 0.232], ["Ge", 0.8778, 0.125, 0.232], ["Si", 0.6223, 0.875, 0.232], ["Ge", 0.8778, 0.625, 0.232], ["Si", 0.0027, 0.25, 0.1856], ["Ge", 0.2472, 0.0, 0.1856], ["Si", 0.0027, 0.75, 0.1856], ["Ge", 0.2472, 0.5, 0.1856], ["Si", 0.5027, 0.25, 0.1856], ["Ge", 0.7472, 0.0, 0.1856], ["Si", 0.5027, 0.75, 0.1856], ["Ge", 0.7472, 0.5, 0.1856], ["Si", 0.1223, 0.125, 0.1392], ["Ge", 0.3778, 0.375, 0.1392], ["Si", 0.1223, 0.625, 0.1392], ["Ge", 0.3778, 0.875, 0.1392], ["Si", 0.6223, 0.125, 0.1392], ["Ge", 0.8778, 0.375, 0.1392], ["Si", 0.6223, 0.625, 0.1392], ["Ge", 0.8778, 0.875, 0.1392], ["Si", 0.0061, 0.9908, 0.0905], ["Ge", 0.2383, 0.2542, 0.0887], ["Si", 0.9976, 0.5024, 0.0913], ["Ge", 0.2501, 0.742, 0.0911], ["Si", 0.5007, 0.0052, 0.0958], ["Ge", 0.7597, 0.2385, 0.0933], ["Si", 0.5024, 0.5007, 0.0932], ["Ge", 0.7461, 0.7475, 0.0932], ["Si", 0.0951, 0.3714, 0.0384], ["Ge", 0.3895, 0.1341, 0.0482], ["Si", 0.1175, 0.8507, 0.0417], ["Ge", 0.3861, 0.6233, 0.0429], ["Si", 0.6246, 0.3682, 0.0533], ["Ge", 0.9079, 0.1357, 0.0431], ["Si", 0.6196, 0.8831, 0.051], ["Ge", 0.8906, 0.6421, 0.0446], ["Si", 0.966, 0.3327, 0.9702], ["Ge", 0.2746, 0.9805, 0.0106], ["Si", 0.0794, 0.739, 0.9703], ["Ge", 0.238, 0.4986, 0.0005], ["Si", 0.5409, 0.2334, 0.0022], ["Ge", 0.744, 0.0212, 0.0061], ["Si", 0.4904, 0.7808, 0.0009], ["Ge", 0.7609, 0.4848, 0.0095], ["O", 0.6896, 0.4775, 0.6703], ["O", 0.6474, 0.2917, 0.883], ["O", 0.5333, 0.0357, 0.616], ["O", 0.5782, 0.7301, 0.9621], ["Sc", 0.5739, 0.6848, 0.8865], ["O", 0.0712, 0.8331, 0.5974], ["O", 0.2423, 0.0637, 0.9598], ["O", 0.1686, 0.2051, 0.8931], ["O", 0.1236, 0.622, 0.4823], ["O", 0.7986, 0.7066, 0.7575], ["O", 0.0777, 0.2415, 0.8162], ["Zr", 0.9126, 0.0629, 0.6808], ["Sc", 0.2553, 0.2906, 0.8195], ["O", 0.2111, 0.963, 0.8728], ["Sc", 0.5282, 0.5604, 0.6716], ["O", 0.4495, 0.411, 0.6939], ["Sc", 0.8722, 0.1132, 0.577], ["Zr", 0.3402, 0.6792, 0.5797], ["O", 0.7365, 0.5132, 0.5744], ["Sc", 0.081, 0.5651, 0.8229], ["O", 0.7051, 0.738, 0.6418], ["Sc", 0.0835, 0.8184, 0.8714], ["O", 0.2358, 0.1271, 0.7771], ["O", 0.3908, 0.2806, 0.8648], ["Sc", 0.6574, 0.6099, 0.7785], ["O", 0.6141, 0.2076, 0.7985], ["O", 0.3276, 0.8255, 0.6161], ["O", 0.8951, 0.891, 0.7137], ["O", 0.5437, 0.807, 0.5692], ["O", 0.3648, 0.8606, 0.7664], ["O", 0.9756, 0.2555, 0.6923], ["O", 0.8699, 0.1218, 0.7449], ["O", 0.0364, 0.285, 0.5799], ["O", 0.7014, 0.5244, 0.865], ["O", 0.9723, 0.4356, 0.9291], ["O", 0.9309, 0.6501, 0.6782], ["O", 0.4877, 0.5879, 0.6033], ["Sc", 0.2743, 0.5411, 0.8998], ["Zr", 0.8635, 0.5772, 0.893], ["O", 0.1724, 0.4281, 0.8588], ["O", 0.6345, 0.9493, 0.7561], ["Zr", 0.273, 0.4512, 0.7138], ["O", 0.8348, 0.3466, 0.9927], ["O", 0.7529, 0.7434, 0.8992], ["Sc", 0.0894, 0.0576, 0.9218], ["O", 0.7742, 0.9299, 0.9569], ["O", 0.8561, 0.2339, 0.8246], ["O", 0.7256, 0.5362, 0.9521], ["O", 0.3836, 0.3925, 0.4819], ["Zr", 0.3661, 0.9499, 0.9089], ["Zr", 0.9454, 0.8167, 0.7716], ["O", 0.6149, 0.4365, 0.7795], ["O", 0.5237, 0.8645, 0.6828], ["O", 0.1732, 0.6219, 0.9649], ["O", 0.1072, 0.4252, 0.7598], ["Zr", 0.9629, 0.2723, 0.7658], ["Sc", 0.3284, 0.2425, 0.9259], ["Sc", 0.7207, 0.3554, 0.8271], ["Sc", 0.5349, 0.1575, 0.8602], ["Sc", 0.9219, 0.8085, 0.5571], ["Sc", 0.5317, 0.8917, 0.8112], ["Zr", 0.1658, 0.9529, 0.6372], ["O", 0.8451, 0.9183, 0.8133], ["O", 0.6347, 0.1297, 0.9868], ["O", 0.3256, 0.9914, 0.6788], ["Sc", 0.8811, 0.4037, 0.5593], ["O", 0.8109, 0.9415, 0.5773], ["O", 0.4923, 0.3156, 0.961], ["O", 0.269, 0.4117, 0.9507], ["O", 0.2563, 0.0494, 0.5882], ["O", 0.6364, 0.1177, 0.4858], ["Sc", 0.9792, 0.5364, 0.7263], ["O", 0.6549, 0.0074, 0.8514], ["O", 0.5847, 0.6705, 0.7232], ["O", 0.9569, 0.6903, 0.8522], ["O", 0.7223, 0.9792, 0.6708], ["O", 0.2267, 0.2957, 0.678], ["Sc", 0.4136, 0.9582, 0.5742], ["Sc", 0.7823, 0.3248, 0.6779], ["Sc", 0.8073, 0.5846, 0.6348], ["O", 0.2242, 0.2192, 0.5074], ["O", 0.5383, 0.5669, 0.5029], ["O", 0.0115, 0.0474, 0.5199], ["Sc", 0.2582, 0.1359, 0.7109], ["O", 0.4643, 0.8238, 0.8831], ["Zr", 0.5256, 0.3042, 0.7442], ["O", 0.0995, 0.0436, 0.6945], ["O", 0.3884, 0.8765, 0.979], ["O", 0.3061, 0.7498, 0.5196], ["O", 0.9669, 0.961, 0.8908], ["Zr", 0.6207, 0.6377, 0.5544], ["O", 0.3461, 0.6211, 0.6971], ["O", 0.9042, 0.4223, 0.6322], ["O", 0.9073, 0.8667, 0.4858], ["O", 0.9754, 0.2118, 0.9379], ["O", 0.1358, 0.8438, 0.9388], ["O", 0.4133, 0.017, 0.8365], ["Zr", 0.2553, 0.9698, 0.804], ["O", 0.6424, 0.2209, 0.7], ["Zr", 0.5451, 0.052, 0.6838], ["O", 0.8155, 0.1782, 0.6346], ["Zr", 0.3526, 0.8073, 0.6999], ["O", 0.1933, 0.6669, 0.8632], ["Sc", 0.7646, 0.7519, 0.9665], ["O", 0.0448, 0.6577, 0.767], ["O", 0.4581, 0.5454, 0.8994], ["Sc", 0.7978, 0.9184, 0.8801], ["O", 0.0997, 0.8758, 0.8041], ["O", 0.2014, 0.5884, 0.5994], ["O", 0.4461, 0.9909, 0.511], ["O", 0.4515, 0.1001, 0.9189], ["O", 0.5867, 0.7236, 0.8208], ["Sc", 0.6609, 0.8961, 0.6104], ["Sc", 0.138, 0.1463, 0.5535], ["O", 0.1691, 0.7963, 0.6791], ["Zr", 0.0162, 0.3068, 0.8738], ["O", 0.3478, 0.3635, 0.7683], ["Sc", 0.5895, 0.4274, 0.9179], ["O", 0.0146, 0.0625, 0.617], ["O", 0.9476, 0.6993, 0.949], ["O", 0.9311, 0.4577, 0.8441], ["O", 0.1121, 0.5016, 0.6758], ["O", 0.9341, 0.6534, 0.5898], ["O", 0.955, 0.4625, 0.5054], ["O", 0.7602, 0.7268, 0.5218], ["Zr", 0.7055, 0.8146, 0.7081], ["O", 0.854, 0.4054, 0.7446], ["Sc", 0.7467, 0.0683, 0.7922], ["O", 0.4373, 0.1477, 0.7262], ["Zr", 0.0752, 0.676, 0.636], ["Zr", 0.066, 0.3395, 0.6442], ["O", 0.8059, 0.251, 0.5305]]}, "structure_after_r2scan": {"lattice_angstrom": [[11.106, 0.0, 0.0], [0.0, 11.106, 0.0], [0.0, 0.0, 29.917]], "sites_fractional": [["Si", 0.9849, 0.9807, 0.4675], ["Ge", 0.2772, 0.2762, 0.4575], ["Si", 0.0245, 0.5207, 0.4625], ["Ge", 0.238, 0.726, 0.4646], ["Si", 0.5227, 0.0269, 0.4667], ["Ge", 0.7426, 0.2263, 0.4713], ["Si", 0.478, 0.4823, 0.4615], ["Ge", 0.7759, 0.7662, 0.462], ["Si", 0.1245, 0.3795, 0.4166], ["Ge", 0.3922, 0.1299, 0.4163], ["Si", 0.1303, 0.8803, 0.4222], ["Ge", 0.3789, 0.623, 0.4151], ["Si", 0.6288, 0.3735, 0.4229], ["Ge", 0.8815, 0.1219, 0.4204], ["Si", 0.6212, 0.8788, 0.4217], ["Ge", 0.8862, 0.6251, 0.4158], ["Si", 0.0033, 0.2496, 0.3724], ["Ge", 0.2524, 0.0041, 0.373], ["Si", 0.0085, 0.7565, 0.3718], ["Ge", 0.2469, 0.5011, 0.3692], ["Si", 0.5113, 0.2552, 0.3708], ["Ge", 0.7471, 0.0003, 0.3725], ["Si", 0.5056, 0.7525, 0.3722], ["Ge", 0.7481, 0.4999, 0.3729], ["Si", 0.1223, 0.125, 0.3248], ["Ge", 0.3778, 0.375, 0.3248], ["Si", 0.1223, 0.625, 0.3248], ["Ge", 0.3778, 0.875, 0.3248], ["Si", 0.6223, 0.125, 0.3248], ["Ge", 0.8778, 0.375, 0.3248], ["Si", 0.6223, 0.625, 0.3248], ["Ge", 0.8778, 0.875, 0.3248], ["Si", 0.0027, 0.0, 0.2784], ["Ge", 0.2472, 0.25, 0.2784], ["Si", 0.0027, 0.5, 0.2784], ["Ge", 0.2472, 0.75, 0.2784], ["Si", 0.5027, 0.0, 0.2784], ["Ge", 0.7472, 0.25, 0.2784], ["Si", 0.5027, 0.5, 0.2784], ["Ge", 0.7472, 0.75, 0.2784], ["Si", 0.1223, 0.375, 0.232], ["Ge", 0.3778, 0.125, 0.232], ["Si", 0.1223, 0.875, 0.232], ["Ge", 0.3778, 0.625, 0.232], ["Si", 0.6223, 0.375, 0.232], ["Ge", 0.8778, 0.125, 0.232], ["Si", 0.6223, 0.875, 0.232], ["Ge", 0.8778, 0.625, 0.232], ["Si", 0.0027, 0.25, 0.1856], ["Ge", 0.2472, 0.0, 0.1856], ["Si", 0.0027, 0.75, 0.1856], ["Ge", 0.2472, 0.5, 0.1856], ["Si", 0.5027, 0.25, 0.1856], ["Ge", 0.7472, 0.0, 0.1856], ["Si", 0.5027, 0.75, 0.1856], ["Ge", 0.7472, 0.5, 0.1856], ["Si", 0.1223, 0.125, 0.1392], ["Ge", 0.3778, 0.375, 0.1392], ["Si", 0.1223, 0.625, 0.1392], ["Ge", 0.3778, 0.875, 0.1392], ["Si", 0.6223, 0.125, 0.1392], ["Ge", 0.8778, 0.375, 0.1392], ["Si", 0.6223, 0.625, 0.1392], ["Ge", 0.8778, 0.875, 0.1392], ["Si", 0.0004, 0.9937, 0.09], ["Ge", 0.2371, 0.2564, 0.0891], ["Si", 0.9954, 0.5056, 0.0912], ["Ge", 0.2488, 0.7423, 0.09], ["Si", 0.4984, 0.0079, 0.0957], ["Ge", 0.757, 0.2418, 0.0928], ["Si", 0.5001, 0.5025, 0.0931], ["Ge", 0.7453, 0.7484, 0.0932], ["Si", 0.0943, 0.3759, 0.0387], ["Ge", 0.3868, 0.1386, 0.0473], ["Si", 0.1144, 0.8551, 0.0412], ["Ge", 0.3861, 0.6231, 0.0408], ["Si", 0.622, 0.3722, 0.0521], ["Ge", 0.9046, 0.1396, 0.0418], ["Si", 0.6193, 0.8855, 0.0515], ["Ge", 0.8896, 0.6461, 0.043], ["Si", 0.966, 0.3439, 0.9734], ["Ge", 0.2694, 0.9868, 0.0107], ["Si", 0.0835, 0.7492, 0.9687], ["Ge", 0.2355, 0.5004, 0.9976], ["Si", 0.5391, 0.2354, 0.0018], ["Ge", 0.7406, 0.0228, 0.0055], ["Si", 0.4885, 0.7867, 0.002], ["Ge", 0.7589, 0.4891, 0.0084], ["O", 0.6861, 0.4621, 0.6676], ["O", 0.6368, 0.2769, 0.8813], ["O", 0.5312, 0.0218, 0.6134], ["O", 0.5762, 0.7403, 0.9619], ["Sc", 0.5585, 0.6885, 0.8903], ["O", 0.0635, 0.8211, 0.5945], ["O", 0.2338, 0.0636, 0.9584], ["O", 0.181, 0.208, 0.8899], ["O", 0.1187, 0.6225, 0.4808], ["O", 0.7809, 0.7034, 0.7601], ["O", 0.0597, 0.2592, 0.8227], ["Zr", 0.9107, 0.0458, 0.6788], ["Sc", 0.2491, 0.2826, 0.8166], ["O", 0.1946, 0.9706, 0.8697], ["Sc", 0.525, 0.5452, 0.6697], ["O", 0.4454, 0.3939, 0.6896], ["Sc", 0.8729, 0.1047, 0.574], ["Zr", 0.3403, 0.6666, 0.5759], ["O", 0.7346, 0.5016, 0.5716], ["Sc", 0.0831, 0.574, 0.8216], ["O", 0.704, 0.7241, 0.6382], ["Sc", 0.0681, 0.8231, 0.8719], ["O", 0.2158, 0.1193, 0.7762], ["O", 0.3894, 0.2609, 0.8588], ["Sc", 0.6411, 0.6043, 0.7803], ["O", 0.5945, 0.1937, 0.7964], ["O", 0.3263, 0.8111, 0.6132], ["O", 0.8882, 0.8726, 0.7119], ["O", 0.5419, 0.7972, 0.5666], ["O", 0.3556, 0.8554, 0.7607], ["O", 0.9744, 0.2379, 0.6902], ["O", 0.8726, 0.1026, 0.7415], ["O", 0.0304, 0.2737, 0.5753], ["O", 0.7077, 0.5105, 0.8622], ["O", 0.9744, 0.4538, 0.9342], ["O", 0.9285, 0.6324, 0.6756], ["O", 0.4875, 0.5782, 0.6023], ["Sc", 0.2875, 0.5703, 0.8999], ["Zr", 0.8605, 0.5807, 0.8911], ["O", 0.1973, 0.4436, 0.8561], ["O", 0.628, 0.9434, 0.7494], ["Zr", 0.2692, 0.433, 0.7088], ["O", 0.8272, 0.3494, 0.9891], ["O", 0.7448, 0.7446, 0.8975], ["Sc", 0.0847, 0.0694, 0.9181], ["O", 0.7681, 0.9338, 0.9551], ["O", 0.8294, 0.2213, 0.8117], ["O", 0.7262, 0.5434, 0.9504], ["O", 0.3774, 0.3897, 0.4802], ["Zr", 0.3403, 0.9332, 0.91], ["Zr", 0.9335, 0.8047, 0.772], ["O", 0.6081, 0.4274, 0.7756], ["O", 0.5202, 0.8487, 0.6791], ["O", 0.1751, 0.6308, 0.9645], ["O", 0.1113, 0.4096, 0.7551], ["Zr", 0.9599, 0.2581, 0.7655], ["Sc", 0.3376, 0.2385, 0.9225], ["Sc", 0.7022, 0.3395, 0.824], ["Sc", 0.5269, 0.1372, 0.859], ["Sc", 0.9186, 0.7947, 0.5537], ["Sc", 0.5229, 0.8834, 0.8005], ["Zr", 0.1636, 0.9389, 0.6329], ["O", 0.8421, 0.9206, 0.8118], ["O", 0.6334, 0.1331, 0.9858], ["O", 0.3213, 0.9784, 0.6747], ["Sc", 0.8814, 0.395, 0.5562], ["O", 0.8134, 0.9312, 0.5751], ["O", 0.4907, 0.3119, 0.9587], ["O", 0.2618, 0.4204, 0.9451], ["O", 0.2546, 0.0316, 0.5838], ["O", 0.6339, 0.1114, 0.4839], ["Sc", 0.984, 0.5179, 0.7228], ["O", 0.6434, 0.992, 0.8461], ["O", 0.5792, 0.6578, 0.722], ["O", 0.9454, 0.6981, 0.8474], ["O", 0.7199, 0.9643, 0.6673], ["O", 0.223, 0.2756, 0.6735], ["Sc", 0.4128, 0.9442, 0.5704], ["Sc", 0.7798, 0.3092, 0.676], ["Sc", 0.8042, 0.5686, 0.6326], ["O", 0.2243, 0.2108, 0.5061], ["O", 0.5266, 0.5621, 0.5036], ["O", 0.0092, 0.0411, 0.5166], ["Sc", 0.2509, 0.1196, 0.7085], ["O", 0.4029, 0.7719, 0.8959], ["Zr", 0.5174, 0.2898, 0.7417], ["O", 0.0957, 0.0227, 0.6913], ["O", 0.3835, 0.8812, 0.9819], ["O", 0.3028, 0.7498, 0.518], ["O", 0.9577, 0.966, 0.8923], ["Zr", 0.6193, 0.6279, 0.5535], ["O", 0.3426, 0.6059, 0.6945], ["O", 0.9, 0.4058, 0.6298], ["O", 0.9028, 0.862, 0.4829], ["O", 0.9956, 0.2305, 0.9396], ["O", 0.1485, 0.8482, 0.936], ["O", 0.4047, 0.9799, 0.8373], ["Zr", 0.2445, 0.959, 0.8021], ["O", 0.6393, 0.2047, 0.6991], ["Zr", 0.5413, 0.0369, 0.6816], ["O", 0.8152, 0.163, 0.6323], ["Zr", 0.3471, 0.7931, 0.6948], ["O", 0.1821, 0.6765, 0.8627], ["Sc", 0.7646, 0.7575, 0.9647], ["O", 0.034, 0.6465, 0.764], ["O", 0.4687, 0.5333, 0.8993], ["Sc", 0.79, 0.9185, 0.8776], ["O", 0.0923, 0.8649, 0.8022], ["O", 0.1998, 0.5798, 0.5946], ["O", 0.4427, 0.9853, 0.5078], ["O", 0.4402, 0.0823, 0.9165], ["O", 0.5635, 0.7212, 0.8227], ["Sc", 0.661, 0.887, 0.6074], ["Sc", 0.1372, 0.134, 0.5511], ["O", 0.1664, 0.7799, 0.6743], ["Zr", 0.0574, 0.3432, 0.8828], ["O", 0.3438, 0.3467, 0.7642], ["Sc", 0.6005, 0.4204, 0.917], ["O", 0.0201, 0.0581, 0.613], ["O", 0.954, 0.7184, 0.9433], ["O", 0.9493, 0.4661, 0.8479], ["O", 0.1111, 0.4834, 0.67], ["O", 0.931, 0.6378, 0.5865], ["O", 0.951, 0.4595, 0.5024], ["O", 0.7571, 0.717, 0.5189], ["Zr", 0.702, 0.7995, 0.7045], ["O", 0.8582, 0.3912, 0.7399], ["Sc", 0.7408, 0.0647, 0.7876], ["O", 0.4296, 0.132, 0.7235], ["Zr", 0.0716, 0.6602, 0.6321], ["Zr", 0.0601, 0.3176, 0.6407], ["O", 0.8037, 0.2435, 0.5277]]}, "definitions": "The barrier for holes is the channel's valence edge less the insulator's, and that for electrons is the insulator's conduction edge less the channel's. By our own rule, the glass's valence edge passes over one filled level for every 20 anions, which in oxides usually puts it 0.2 to 0.7 eV under the highest, and with nitrogen can put it further. Its conduction edge passes over up to as many empty levels that are spread over fewer than ten atoms.", "run_times": ["r²SCAN and HSE06 on the channel's crystal in our DFT code (8 atoms): 40 s on 16 vCPUs (AMD EPYC).", "melt, quench and vibrations of the glass with PET-MAD, 6 runs (108 atoms): 1,836 to 2,384 s each on 4 vCPUs (AMD EPYC).", "r²SCAN relaxation of the glass in our DFT code, 6 runs (108 atoms): 117 to 609 s each on 16 vCPUs (AMD EPYC, Intel Xeon).", "levels of the glass in our DFT code, once with HSE06 and twice with dielectric-dependent PBE0, 6 runs (108 atoms): 247 to 283 s each on 16 vCPUs (AMD EPYC).", "melt and quench of the insulator on the channel with PET-MAD, 10 runs (220 atoms): 506 to 2,006 s each on 16 vCPUs (AMD EPYC, Intel Xeon).", "r²SCAN relaxation of the stack in our DFT code, 10 runs (220 atoms): 151 to 475 s each on 16 vCPUs (AMD EPYC, Intel Xeon)."]}